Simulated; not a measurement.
{"formula": "MgCdSe2", "space_group": "P3m1", "property": "self-trapping of a carrier as a small polaron", "of": {"carrier": "electron"}, "method": {"name": "r²SCAN+rVV10 supercell at one k-point, searched from several distortions in PBEsol, with the carrier's self-interaction avoided by taking its energy from an orbital of the distorted, neutral cell and its forces from a run with a twentieth of it", "program": "VASP 6.6.1, with our DFT code for the permittivities", "known_error": "In 34 cases in oxides and halides, of which only three were free holes, it agreed with measurement on whether a carrier traps itself."}, "notes": ["A starting distortion around a single atom was calculated for Cd, and for no other element.", "The remaining notes are on the crystal's structure and ground state.", "The gap in r²SCAN+rVV10 is typically 20 to 30% too narrow, by our tests."], "structure": {"cell": {"a": 4.262, "c": 6.922}, "sites": [["Mg", "1a", 0, 0, 0], ["Cd", "1b", "1/3", "2/3", 0.4932], ["Se", "1a", 0, 0, 0.6285], ["Se", "1b", "1/3", "2/3", 0.1111]], "relaxed_in": "r²SCAN+rVV10", "starting_structure": "a calculated one from the Open Quantum Materials Database"}, "values": {"trapping_energy_eV": 0.0}, "ground_state": {"method": "r²SCAN+rVV10", "program": "our DFT code", "energy_above_hull_meV_per_atom": 13, "magnetic_order": "none"}, "notes_on_the_results": {"notes": ["The supercell has 48 atoms, and its images lie 11.0 Å apart. In that cell, at one mean-value k-point, away from Γ, VASP relaxed two starting distortions with PBEsol, in which none bound the electron, and then the likeliest of them with r²SCAN+rVV10. In r²SCAN+rVV10, at that k-point, the undistorted cell's lowest empty orbital is 60% on Se and 35% on Cd, counting only what lies within spheres about the atoms, which would miss much of it if it is s-like.", "No self-trapped electron was found. From the likeliest starting structure it spread too far to count as localised in both functionals, even when the forces that it exerts on the atoms were artificially increased. So the trapping energy is given as 0. A large polaron, wider than the cell, isn't ruled out."]}, "run_times": {"this_property": ["Our DFT code, r²SCAN single point, 2 runs (4 atoms): 7 s (108 k-points) and 9 s (450 k-points) on 4 vCPUs (AMD EPYC).", "Our DFT code, r²SCAN single point with band energies, 2 runs (4 atoms, 108 k-points): 6 s (bands at 3 k-points) and 8 s (bands at 69 k-points) on 4 vCPUs (AMD EPYC).", "Our DFT code, r²SCAN DFPT Γ-point phonons, permittivity and Born charges with their ground state (4 atoms, 196 k-points, further k-points of its own for the field's response): 58 s on 4 vCPUs (Intel Xeon).", "pydefect, finite-size charge corrections: 2 s on 4 vCPUs (AMD EPYC)."]}}